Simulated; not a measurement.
{"formula": "CoGa2O4", "space_group": "Imma", "property": "the electronic and static permittivities, Born charges and optical vibrations at Γ", "method": {"name": "the dielectric response, starting from the crystal as relaxed in r²SCAN0", "program": "our DFT code", "run_in": "PBEsol+U", "as_run": ["Perturbation theory here doesn't take r²SCAN0 with spin, so the crystal was relaxed again in PBEsol+U, with a U of 3.32 eV on Co. Its cell is then 2.2% larger, and its gap on the k-mesh is 1.04 eV."], "in_general": "Perturbation theory gives the electronic permittivity and Born charges, without dispersion corrections. Where it can't take the ground state's functional, the crystal is relaxed in another. Harmonic vibrations give the ions' part. Against measurements, r²SCAN's electronic permittivity was typically 5% off (HSE06's 2%), at worst 31% high or 66% low, and the top frequency 3%. Across 120 crystals, r²SCAN's static permittivity was typically 4% off below 20, and 21% above. Our DFT code gives the electrons' response and force constants. A repeat uses VASP. Our own scripts take slopes where VASP gives only forces or Berry phases, impose symmetry and sum rules, find the modes, and apply Gonze and Lee's formulas.", "caveats": ["In our tests on other crystals, without a U, PBEsol's electronic permittivity was typically 10% above measurement, and more at narrow gaps.", "The real crystal is a cubic spinel with somewhat over half its Co on octahedral sites, mixed with Ga, and the rest on tetrahedral ones. This is an ordered model with all of it on octahedral sites, in Imma, whose a and b axes lie at 45° to the cube's."]}, "notes": ["Perturbation theory here doesn't take r²SCAN0 with spin, so the crystal was relaxed again in PBEsol+U, with a U of 3.32 eV on Co. Its cell is then 2.2% larger, and its gap on the k-mesh is 1.04 eV. In our tests on other crystals, without a U, PBEsol's electronic permittivity was typically 10% above measurement, and more at narrow gaps.", "Our DFT code calculated the response to a field and the vibrations at Γ by perturbation theory in PBEsol+U, for the relaxed crystal, in its magnetic order."], "structure": {"cell": {"a": 5.754, "b": 5.887, "c": 8.296}, "sites": [["Co", "4c", 0.25, 0.25, 0.25], ["Ga", "4a", 0, 0, 0], ["Ga", "4e", 0, 0.25, 0.6344], ["O", "8h", 0, 0.0039, 0.2348], ["O", "8i", 0.2349, 0.25, 0.9975]], "relaxed_in": "r²SCAN0", "starting_structure": "a calculated one from the Alexandria database"}, "values": {"electronic_permittivity": 4.69, "static_permittivity": 11.4, "refractive_index": 2.167, "birefringence": 0.032, "lowest_optical_vibration_at_Γ_in_cm⁻¹": 136, "highest_vibration_at_Γ_without_the_longitudinal_shift_in_cm⁻¹": 688, "highest_vibration_at_Γ_with_the_longitudinal_shift_in_cm⁻¹": 688}, "notes_on_the_results": {"notes": ["Electronic permittivity ε∞, with the ions held: 4.65 along a, 4.78 along b and 4.64 along c, with a mean of 4.69. Well below the gap and above the vibrations, the mean gives a refractive index of 2.167, and the birefringence is 0.032.", "Born charges in e, as means over directions: Co +2.06 (principal values +1.79, +2.18 and +2.20), Ga1 +3.25, Ga2 +3.06, O1 −2.06 (principal values −2.53, −1.90 and −1.76), O2 −2.12 (principal values −2.66, −1.94 and −1.76).", "Static permittivity, with the ions free and the cell held: 12.3 along a, 11.5 along b and 10.4 along c, with a mean of 11.4. Of the 6.69 that the ions add to the mean, 1.49 comes from the vibration at 368 cm⁻¹ (kinetic energy 63% O and 33% Co), 1.42 from that at 380 cm⁻¹ (64% O and 35% Ga) and 1.23 from that at 390 cm⁻¹ (70% O, 19% Co and 11% Ga). The lowest vibration that adds 0.1 or more is at 145 cm⁻¹ (67% Ga and 25% Co), and adds 0.10. The polar vibrations' mean frequency, weighted by what each adds and taken over inverse squares, is 323 cm⁻¹. That leaves out those under 145 cm⁻¹, which together add only 0.10.", "Optical vibrations at Γ, without the longitudinal shift, run from 136 to 688 cm⁻¹, and number 39. The lowest one's kinetic energy is 67% Ga and 26% Co, and the highest one's 100% O. With the field that a long polar wave brings, the polar vibrations reach 686 cm⁻¹ at most, so the highest frequency is still the 688 of one that isn't polar."]}, "run_times": {"this_calculation": ["Our DFT code, PBEsol+U single point, 2 runs (28 atoms, 36 k-points, spin-polarised): 56 to 67 s each on 4 vCPUs (Intel Xeon).", "Our DFT code, PBEsol+U single point (28 atoms, 150 k-points, spin-polarised): 61 s on 16 vCPUs (Intel Xeon).", "Our DFT code, PBEsol+U search for the lowest filling of the orbitals (28 atoms, 8 k-points, spin-polarised, light settings): 2.5 min on 4 vCPUs (Intel Xeon).", "Our DFT code, PBEsol+U relaxation (28 atoms, 36 k-points, spin-polarised, 6 steps): 54 s on 16 vCPUs (AMD EPYC).", "Our DFT code, PBEsol+U single point with band energies, 2 runs (28 atoms, 150 k-points, spin-polarised): 17 s (bands at 4 k-points) and 40 s (bands at 72 k-points) on 16 vCPUs (AMD EPYC).", "Our DFT code, PBEsol+U DFPT Γ-point phonons, permittivity and Born charges with their ground state (28 atoms, 90 k-points, 360-point k-mesh for the field's response in a reduced basis, spin-polarised): 53 min on 16 vCPUs (AMD EPYC).", "Together these used 15 vCPU-hours."]}}